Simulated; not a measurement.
{"subject": "A step of wet etching: the Si–O bond of Si(OH)₃–OZr(OH)₃, attacked in water by water, helped by H₃PO₄, with 3 further water molecules", "context": "The cluster is a free molecule that stands for one site of a silicate of Zr, with no lattice to hold it. A metal starts with at most four neighbours here, fewer than it has in many solids, and so may react far more easily than its film. Its levels include its uptake of water, which is taken to be fast, so they aren't like for like with a nonmetal's. It can take up only the case's own few waters, which it shares with any second metal, so it may still have too few. The etchant is met in hot phosphoric acid. Clusters and etchants are crossed systematically, so this needn't be a workable etch, and one step's rate isn't a film's etch rate.", "cluster_smiles": "[OH][Zr]([OH])([OH])[O:2][Si:1](O)(O)O", "etchant_smiles": "[OH2:3].OP(O)(O)=O", "numbered_atoms": "1 is the centre, 2 leaves it, and 3 or an atom like it attacks. Protons on N, O, S and halogens are free to move, so the names are of the starting forms.", "total_charge": 0, "method": {"search": "A learned potential (OrbMol-v2), with a correction for the solvent that we fitted to DFT, searched at random for the complexes, intermediates and saddles, with protons passing directly or by way of the other molecules. It kept only paths on which the named etchant breaks the named bond, though a water may bind the centre too, and which leave the cluster's other bonds whole. So an attack by another of the molecules, on another bond or on a capping group may be faster. It also left out structures with a further bridge to a metal, which can be much lower. Most of that search ran on a quicker network that we taught to copy the potential, which then refined the lowest. A second search tried more of the waters on each metal, and other ways of sharing them and their protons, at the minima and saddles of the likelier paths, and a third did so again at those that then seemed to decide the barrier. DFT converged those that seemed clearly lower, and ωB97M-V chose among them. B3LYP-D4 binds each of a metal's ligands about 10 kJ/mol more weakly than ωB97M-V. That, and its liking for H₃O⁺, were then allowed for in choosing those forms, the paths and the side wells. All structures are closed shells, so no path by way of radicals, or of the solid's own electrons and holes, was searched.", "structures_and_vibrations": "B3LYP-D4 in PySCF, in a C-PCM continuum of water with SMD's radii (but at least 2 Å for metals), then converged the lowest candidates, followed each saddle downhill to both its ends by relaxations in short steps, and gave the vibrations, by differences of its forces. Its basis is def2-SVP on H to F, and def2-TZVP on heavier atoms without the main groups' f functions, with diffuse functions on N, chalcogens and halogens. Every structure, vibration and energy here is from DFT or beyond. ", "energies": "Final energies are single points by PySCF, in the def2-TZVPD basis with density fitting, in SMD's continuum of water at 25 °C, with SMD18's radii for Br and I and at least 2 Å for each metal. Elements past Kr have def2's scalar-relativistic core potentials, and there is no other relativity, no spin–orbit coupling and no counterpoise correction. The second continuum is C-PCM, with 1.2 times the van der Waals radii (1.32 Å for H, and at least 2.4 Å for metals) and no surface tensions. The values in a vacuum are on the same structures. There most ions with two or more negative charges don't bind their last electrons, which only the basis holds in. CCSD(T) is a composite estimate of its basis limit in a vacuum, with ωB97M-V's solvation energy added: Hartree–Fock in quadruple zeta, MP2's correlation extrapolated from triple and quadruple zeta (both by PySCF), and Psi4's DLPNO-CCSD(T) less its local MP2 in triple zeta, with its normal cut-offs, but for a tight one on pairs and looser ones on triples. The bases are jun-cc-pV(n+d)Z for H, B to F and Al to Cl, cc-pwCVnZ for the d block, and aug-cc-pwCVnZ less its highest diffuse shell for the heavier p block, with core potentials from Cu on. The d block's outer cores and the heavier p block's d shells are correlated, and other cores are frozen. On 14 small reactions of ours, the local approximation was 0.014 eV (0.6% of their mean size) from canonical CCSD(T) on average, and at most 0.04 eV (3%), and bound every complex a little too weakly. ωB97M-V was repeated in def2-QZVPPD, as a check of the basis. Psi4 repeated ωB97M-V as a second code, with PCMSolver's IEF-PCM on the same spheres, in the median of five tilings. It began from PySCF's orbitals in a small basis, and took from PySCF SMD's surface tensions and any core potentials' integrals.", "charges_and_bond_orders": "Charges, Wiberg's bond orders (both in intrinsic atomic orbitals) and frontier levels are ωB97M-V's in SMD. Atoms are numbered by their lines in that point's own structure, and angles are in degrees.", "free_energies": "A free energy adds to each method's energy the zero-point and thermal terms of a rigid rotor and harmonic oscillator, with Grimme's free-rotor entropy for soft modes, at 1 mol/L. Each state is the lowest arrangement that was found for it, with no symmetry number or entropy of conformers, so values are for one bond. Changes of conformer and of hydrogen bonds, the moves of protons away from an intermediate's centre or within the reactants' and products' complexes, and a metal's uptake of water are all taken to be fast.", "barriers_and_rates": "The barrier is the largest rise in free energy along the path, from the separate reactants, their complex, or any intermediate that is reached before that rise's top. B3LYP-D4, with estimated thermal terms, judges which minima off the path are so reached. But where such a minimum seemed deep enough to raise the barrier, and its way in lay within about 30 kJ/mol of that top, ωB97M-V at 25 °C settles it for all methods. Every method's barrier is along the path that is lowest by ωB97M-V, which needn't be its own lowest. Rates are Eyring's, with no tunnelling or recrossing. The continuum is that of pure water at 25 °C at every temperature, which is a rough stand-in for a hot or concentrated bath, and its own entropy is counted in the energy. Bringing molecules together costs a gas's entropy here, so a barrier from the separate reactants probably grows too fast with temperature, by roughly 15 kJ/mol in 100 K, and these rates give no reliable activation energy."}, "known_errors": "These calculations missed their check against measurements, in every method. On 31 measured rates of molecules in water, ωB97M-V's barriers are 13 kJ/mol (17%) off on average, which is over a hundredfold in rate. It orders 49 of 53 clearly different pairs of molecules' rates rightly, but its differences are about as far off as the measured ones are large. Against 19 etch rates of Si, Ge and their compounds, each taken as one site's barrier, it's 27 kJ/mol (30%) off, and orders only 16 of 21 clear pairs rightly, so it doesn't predict selectivities. Its 22 activation energies are 30 kJ/mol (51%) too low on average. No molecule tested an oxidation, fluoride's attack on Si, or any bond of Si or Ge but Si–O, and nothing tested HfO₂, ZrO₂, a low-k film or any III–V compound but AlN. For Si–O bonds, ωB97M-V's barriers are 13 kJ/mol (19%) too high on average for four methylsiloxanes with H₃O⁺ and OH⁻, but 30 (30%) too low against six etch rates of silica. Water's own path also runs in such a bath, so a barrier above water's doesn't mean that this etchant slows the step. In our own tests, three new searches in place of the one, with an earlier and less thorough way of following them up, moved 102 barriers by 4 kJ/mol (6%) on average, 13 of them by over 10, and by at most 26. Converging and vibrating the structures again in a triple-zeta basis on every atom moved 21 smaller cases' barriers by 1.2 kJ/mol (1.4%) on average, and by at most 4. The forces leave out the grid's response. Adding it, on a finer grid, moved 34 structures' free energies by 0.3 kJ/mol on average (0.4% of a typical barrier), and by at most 3.", "separate_reactants": {"about": "The zero of every level is the cluster alone at 1 mol/L, and the etchant together with its waters at 1 mol/L, each in the continuum. Its metal has taken up no more water there, so the other levels include any that it then binds.", "cluster": {"centre": "Si2", "centre's_charge": 1.95, "centre's_neighbours": [{"atoms": "Si2–O5", "group": "O(Zr), which leaves", "length_ang": 1.606, "bond_order": 0.8, "charge": -0.96, "hydrogen_bonds_accepted": 0}, {"atoms": "Si2–O1", "group": "OH", "length_ang": 1.646, "bond_order": 0.73, "charge": -0.92, "hydrogen_bonds_accepted": 0, "angle_from_the_leaving_atom": 112}, {"atoms": "Si2–O3", "group": "OH", "length_ang": 1.641, "bond_order": 0.73, "charge": -0.93, "hydrogen_bonds_accepted": 0, "angle_from_the_leaving_atom": 114}, {"atoms": "Si2–O4", "group": "OH", "length_ang": 1.641, "bond_order": 0.73, "charge": -0.92, "hydrogen_bonds_accepted": 0, "angle_from_the_leaving_atom": 107}], "highest_filled_eV": -11.077, "lowest_empty_eV": 0.472, "imaginary_modes_counted_as_real_per_cm": ["19i"]}, "etchant_with_its_waters": {"molecules": "H₃PO₄ + 4 H₂O", "highest_filled_eV": -11.133}}, "mechanism": "associative: the centre takes a new group, and the bond breaks afterwards", "lowest_path_found": [{"point": "the reactants' complex", "molecules": "SiZrH₁₁O₉⁺ + H₂PO₄⁻ + 2 H₂O", "free_energy_at_25_C_kJ_per_mol": {"ωB97M-V": -67.0, "PBE0-D3(BJ)": -55.5, "r²SCAN-D4": -67.8, "LC-ωPBE-D3(BJ)": -63.5, "ωB97M-V in C-PCM": -84.4}, "energy_without_thermal_terms_by_ωB97M-V_kJ_per_mol": -159.5, "centre": "Si6", "centre's_charge": 1.92, "centre's_neighbours": [{"atoms": "Si6–O5", "group": "O(Zr), which leaves", "length_ang": 1.61, "bond_order": 0.8, "charge": -0.94, "hydrogen_bonds_accepted": 0}, {"atoms": "Si6–O7", "group": "OH", "length_ang": 1.633, "bond_order": 0.76, "charge": -0.94, "hydrogen_bonds_accepted": 0, "angle_from_the_leaving_atom": 114}, {"atoms": "Si6–O8", "group": "OH", "length_ang": 1.64, "bond_order": 0.74, "charge": -0.92, "hydrogen_bonds_accepted": 0, "angle_from_the_leaving_atom": 107}, {"atoms": "Si6–O9", "group": "OH", "length_ang": 1.66, "bond_order": 0.69, "charge": -0.9, "hydrogen_bonds_accepted": 1, "angle_from_the_leaving_atom": 109}]}, {"point": "saddle 1", "what": "Between the two ends of its descents, Si6–O18 forms.", "unstable_mode_per_cm": "143i", "that_mode_mostly_changes": ["Si6–O18"], "free_energy_at_25_C_kJ_per_mol": {"ωB97M-V": 12.8, "PBE0-D3(BJ)": 26.0, "r²SCAN-D4": 10.9, "LC-ωPBE-D3(BJ)": 17.6, "ωB97M-V in C-PCM": 1.1}, "energy_without_thermal_terms_by_ωB97M-V_kJ_per_mol": -83.7, "centre": "Si6", "centre's_charge": 1.91, "centre's_neighbours": [{"atoms": "Si6–O5", "group": "OH(Zr), which leaves", "length_ang": 1.668, "bond_order": 0.67, "charge": -0.84, "hydrogen_bonds_accepted": 0}, {"atoms": "Si6–O7", "group": "OH", "length_ang": 1.646, "bond_order": 0.75, "charge": -0.9, "hydrogen_bonds_accepted": 0, "angle_from_the_leaving_atom": 118}, {"atoms": "Si6–O8", "group": "OH", "length_ang": 1.654, "bond_order": 0.72, "charge": -0.88, "hydrogen_bonds_accepted": 1, "angle_from_the_leaving_atom": 116}, {"atoms": "Si6–O9", "group": "OH", "length_ang": 1.687, "bond_order": 0.65, "charge": -0.88, "hydrogen_bonds_accepted": 1, "angle_from_the_leaving_atom": 95}, {"atoms": "Si6–O18", "group": "OH₂", "length_ang": 2.249, "bond_order": 0.23, "charge": -0.74, "hydrogen_bonds_accepted": 0, "angle_from_the_leaving_atom": 85}]}, {"point": "intermediate 1", "what": "an adduct", "molecules": "SiZrH₁₃O₁₀⁺ + H₂PO₄⁻ + H₂O", "free_energy_at_25_C_kJ_per_mol": {"ωB97M-V": 5.8, "PBE0-D3(BJ)": 16.1, "r²SCAN-D4": 0.5, "LC-ωPBE-D3(BJ)": 5.9, "ωB97M-V in C-PCM": -7.2}, "energy_without_thermal_terms_by_ωB97M-V_kJ_per_mol": -92.6, "centre": "Si6", "centre's_charge": 1.89, "centre's_neighbours": [{"atoms": "Si6–O5", "group": "OH(Zr), which leaves", "length_ang": 1.691, "bond_order": 0.64, "charge": -0.85, "hydrogen_bonds_accepted": 0}, {"atoms": "Si6–O7", "group": "OH", "length_ang": 1.664, "bond_order": 0.73, "charge": -0.91, "hydrogen_bonds_accepted": 0, "angle_from_the_leaving_atom": 121}, {"atoms": "Si6–O8", "group": "OH", "length_ang": 1.678, "bond_order": 0.69, "charge": -0.89, "hydrogen_bonds_accepted": 1, "angle_from_the_leaving_atom": 115}, {"atoms": "Si6–O9", "group": "OH₂", "length_ang": 1.9, "bond_order": 0.4, "charge": -0.71, "hydrogen_bonds_accepted": 0, "angle_from_the_leaving_atom": 88}, {"atoms": "Si6–O18", "group": "OH", "length_ang": 1.743, "bond_order": 0.59, "charge": -0.88, "hydrogen_bonds_accepted": 1, "angle_from_the_leaving_atom": 92}]}, {"point": "saddle 2", "what": "Between the two ends of its descents, H28 moves from O9 to O1.", "unstable_mode_per_cm": "627i", "that_mode_mostly_changes": ["O1–H28", "O9–H28"], "free_energy_at_25_C_kJ_per_mol": {"ωB97M-V": 5.7, "PBE0-D3(BJ)": 12.7, "r²SCAN-D4": -4.0, "LC-ωPBE-D3(BJ)": 3.0, "ωB97M-V in C-PCM": -5.5}, "energy_without_thermal_terms_by_ωB97M-V_kJ_per_mol": -87.1, "note": "By ωB97M-V, with the thermal terms, it lies under a neighbouring minimum, and so is no barrier from that side.", "centre": "Si6", "centre's_charge": 1.88, "centre's_neighbours": [{"atoms": "Si6–O5", "group": "OH(Zr), which leaves", "length_ang": 1.709, "bond_order": 0.62, "charge": -0.85, "hydrogen_bonds_accepted": 0}, {"atoms": "Si6–O7", "group": "OH", "length_ang": 1.668, "bond_order": 0.73, "charge": -0.91, "hydrogen_bonds_accepted": 0, "angle_from_the_leaving_atom": 120}, {"atoms": "Si6–O8", "group": "OH", "length_ang": 1.68, "bond_order": 0.68, "charge": -0.89, "hydrogen_bonds_accepted": 1, "angle_from_the_leaving_atom": 115}, {"atoms": "Si6–O9", "group": "OH₂", "length_ang": 1.85, "bond_order": 0.46, "charge": -0.77, "hydrogen_bonds_accepted": 0, "angle_from_the_leaving_atom": 89}, {"atoms": "Si6–O18", "group": "OH", "length_ang": 1.751, "bond_order": 0.57, "charge": -0.88, "hydrogen_bonds_accepted": 1, "angle_from_the_leaving_atom": 93}], "other_changing_bonds": [{"atoms": "O1–H28", "length_ang": 1.234, "bond_order": 0.39}, {"atoms": "O9–H28", "length_ang": 1.18, "bond_order": 0.44}]}, {"point": "intermediate 2", "what": "an adduct", "molecules": "SiZrH₁₃O₁₀⁺ + H₂PO₄⁻ + H₂O", "free_energy_at_25_C_kJ_per_mol": {"ωB97M-V": 6.8, "PBE0-D3(BJ)": 15.9, "r²SCAN-D4": 0.6, "LC-ωPBE-D3(BJ)": 5.7, "ωB97M-V in C-PCM": -3.3}, "energy_without_thermal_terms_by_ωB97M-V_kJ_per_mol": -94.7, "centre": "Si6", "centre's_charge": 1.87, "centre's_neighbours": [{"atoms": "Si6–O5", "group": "OH(Zr), which leaves", "length_ang": 1.72, "bond_order": 0.6, "charge": -0.85, "hydrogen_bonds_accepted": 0}, {"atoms": "Si6–O7", "group": "OH", "length_ang": 1.68, "bond_order": 0.71, "charge": -0.92, "hydrogen_bonds_accepted": 0, "angle_from_the_leaving_atom": 120}, {"atoms": "Si6–O8", "group": "OH", "length_ang": 1.694, "bond_order": 0.66, "charge": -0.89, "hydrogen_bonds_accepted": 1, "angle_from_the_leaving_atom": 116}, {"atoms": "Si6–O9", "group": "OH", "length_ang": 1.776, "bond_order": 0.54, "charge": -0.86, "hydrogen_bonds_accepted": 1, "angle_from_the_leaving_atom": 88}, {"atoms": "Si6–O18", "group": "OH", "length_ang": 1.775, "bond_order": 0.55, "charge": -0.87, "hydrogen_bonds_accepted": 1, "angle_from_the_leaving_atom": 92}]}, {"point": "saddle 3", "what": "Between the two ends of its descents, Si6–O5 breaks.", "unstable_mode_per_cm": "172i", "that_mode_mostly_changes": ["O5–Si6"], "free_energy_at_25_C_kJ_per_mol": {"ωB97M-V": 11.0, "PBE0-D3(BJ)": 25.1, "r²SCAN-D4": 9.4, "LC-ωPBE-D3(BJ)": 14.7, "ωB97M-V in C-PCM": -2.1}, "energy_without_thermal_terms_by_ωB97M-V_kJ_per_mol": -80.8, "centre": "Si6", "centre's_charge": 1.9, "centre's_neighbours": [{"atoms": "Si6–O5", "group": "OH(Zr), which leaves", "length_ang": 2.279, "bond_order": 0.23, "charge": -0.84, "hydrogen_bonds_accepted": 0}, {"atoms": "Si6–O7", "group": "OH", "length_ang": 1.673, "bond_order": 0.66, "charge": -0.86, "hydrogen_bonds_accepted": 1, "angle_from_the_leaving_atom": 81}, {"atoms": "Si6–O8", "group": "OH", "length_ang": 1.645, "bond_order": 0.73, "charge": -0.89, "hydrogen_bonds_accepted": 1, "angle_from_the_leaving_atom": 84}, {"atoms": "Si6–O9", "group": "OH", "length_ang": 1.653, "bond_order": 0.74, "charge": -0.92, "hydrogen_bonds_accepted": 0, "angle_from_the_leaving_atom": 81}, {"atoms": "Si6–O18", "group": "OH", "length_ang": 1.681, "bond_order": 0.67, "charge": -0.94, "hydrogen_bonds_accepted": 0, "angle_from_the_leaving_atom": 178}]}, {"point": "the products' complex", "molecules": "ZrH₉PO₉ + SiH₄O₄ + 2 H₂O", "free_energy_at_25_C_kJ_per_mol": {"ωB97M-V": -67.3, "PBE0-D3(BJ)": -58.9, "r²SCAN-D4": -70.9, "LC-ωPBE-D3(BJ)": -65.6, "ωB97M-V in C-PCM": -74.6}, "energy_without_thermal_terms_by_ωB97M-V_kJ_per_mol": -157.3, "centre": "Si6", "centre's_charge": 1.94, "centre's_neighbours": [{"atoms": "Si6–O5", "group": "OH₂(Zr), which leaves", "length_ang": 3.868, "bond_order": 0, "charge": -0.73, "hydrogen_bonds_accepted": 0}, {"atoms": "Si6–O7", "group": "OH", "length_ang": 1.63, "bond_order": 0.77, "charge": -0.95, "hydrogen_bonds_accepted": 0}, {"atoms": "Si6–O8", "group": "OH", "length_ang": 1.644, "bond_order": 0.73, "charge": -0.92, "hydrogen_bonds_accepted": 0}, {"atoms": "Si6–O9", "group": "OH", "length_ang": 1.649, "bond_order": 0.71, "charge": -0.91, "hydrogen_bonds_accepted": 1}, {"atoms": "Si6–O10", "group": "OH", "length_ang": 1.622, "bond_order": 0.78, "charge": -0.95, "hydrogen_bonds_accepted": 0}]}], "barrier": {"at_25_C_kJ_per_mol": {"ωB97M-V": 79.7, "PBE0-D3(BJ)": 81.6, "r²SCAN-D4": 78.7, "LC-ωPBE-D3(BJ)": 81.1, "ωB97M-V in C-PCM": 85.5}, "range_over_the_methods_kJ_per_mol": 6.8, "that_range_as_percent_of_ωB97M-V's_barrier": 9, "by_ωB97M-V_it_runs": "from the reactants' complex to saddle 1", "its_parts_by_ωB97M-V_kJ_per_mol": {"energy_in_a_vacuum": 90.7, "the_continuum": -14.9, "zero_point_energy": 0.2, "thermal_enthalpy": -3.3, "minus_T_times_entropy": 7.0}, "the_same_rise_by_the_structures'_B3LYP-D4_kJ_per_mol": 89.4, "the_same_rise_in_repeats_kJ_per_mol": {"ωB97M-V/def2-QZVPPD": 81.7, "ωB97M-V by Psi4": 80.9}}, "rates": [{"celsius": 25, "barrier_by_ωB97M-V_kJ_per_mol": 79.7, "log10_of_the_rate_per_second_with_1_mol_per_L_of_etchant": {"ωB97M-V": -1.2, "PBE0-D3(BJ)": -1.5, "r²SCAN-D4": -1.0, "LC-ωPBE-D3(BJ)": -1.4, "ωB97M-V in C-PCM": -2.2}}, {"celsius": 80, "barrier_by_ωB97M-V_kJ_per_mol": 80.9, "log10_of_the_rate_per_second_with_1_mol_per_L_of_etchant": {"ωB97M-V": 0.9, "PBE0-D3(BJ)": 0.6, "r²SCAN-D4": 1.0, "LC-ωPBE-D3(BJ)": 0.7, "ωB97M-V in C-PCM": 0.0}}, {"celsius": 160, "barrier_by_ωB97M-V_kJ_per_mol": 82.8, "log10_of_the_rate_per_second_with_1_mol_per_L_of_etchant": {"ωB97M-V": 3.0, "PBE0-D3(BJ)": 2.8, "r²SCAN-D4": 3.1, "LC-ωPBE-D3(BJ)": 2.8, "ωB97M-V in C-PCM": 2.3}}], "net_reaction": {"about": "That bond's reaction with the neutral reagent, between separate molecules in the continuum with no explicit water, each at 1 mol/L but for water, which is pure. Against eight measured equilibria, ωB97M-V's net reactions are 28 kJ/mol (109%) too favourable for the four in which HF replaces a borate's OH, and 6 (47%) off on average for the rest.", "smiles": "O + O[Si](O)(O)[O][Zr]([OH])([OH])[OH] >> O[Si](O)(O)O + [OH][Zr]([OH])([OH])[OH]", "free_energy_at_25_C_kJ_per_mol": {"ωB97M-V": 12.7, "PBE0-D3(BJ)": 13.3, "r²SCAN-D4": 11.0, "LC-ωPBE-D3(BJ)": 14.9, "CCSD(T)": 15.8, "ωB97M-V in C-PCM": 12.4}, "energy_without_thermal_terms_by_ωB97M-V_kJ_per_mol": 33.1}, "other_saddles_or_held_points": {"about": "These are the structures' own B3LYP-D4 energies, with no thermal terms, above the reactants' complex. None is on the paths above.", "list": [{"between": ["the reactants' complex", "an adduct"], "is_a_saddle": true, "energy_kJ_per_mol": 81.5, "changing_bonds_ang": ["O–H 1.18", "Si–O 1.89", "O–H 1.24"]}, {"between": ["intermediate 2", "an adduct"], "is_a_saddle": true, "energy_kJ_per_mol": 113.7, "changing_bonds_ang": ["O–H 1.24", "O–H 1.53", "O–H 1.19", "O–H 1.03"]}, {"between": ["the products' complex", "an adduct"], "is_a_saddle": true, "energy_kJ_per_mol": 128.9, "changing_bonds_ang": ["O–Si 2.28"]}]}, "starts_in_the_search": 9836, "doubts": ["Some of these results are doubtful; see the notes after them."], "series": ["Si(OH)₃ bound to a metal through O, in which what changes is the group that leaves", "Si(OH)₃–OZr(OH)₃ with each etchant"], "structures_ang": {"the separate cluster": ["O 0.551 -0.863 -2.465", "Si 1.093 -1.087 -0.927", "O 0.850 -2.677 -0.603", "O 2.706 -0.822 -0.790", "O 0.374 -0.093 0.111", "Zr -0.959 0.975 1.136", "O -1.797 2.242 -0.129", "O -0.093 1.883 2.666", "O -2.342 -0.222 1.905", "H 0.480 0.044 -2.799", "H -1.749 3.208 -0.177", "H 3.302 -1.321 -1.368", "H -0.033 -3.050 -0.747", "H 0.793 2.274 2.696", "H -3.176 -0.490 1.492"], "the reactants' complex": ["O 1.666 2.457 1.382", "Zr 0.133 1.153 1.576", "O -0.843 1.851 3.137", "O 1.140 -0.309 3.007", "O -0.879 1.897 0.006", "Si -1.352 1.782 -1.528", "O -2.628 0.789 -1.764", "O -1.773 3.288 -2.026", "O -0.113 1.164 -2.445", "O -1.342 -0.607 1.481", "O -1.827 -1.631 -0.893", "P -0.624 -2.291 -1.530", "O -0.199 -1.481 -2.832", "O 0.555 -2.511 -0.619", "O -0.996 -3.725 -2.125", "O 0.915 -2.807 2.122", "O 1.378 -0.182 0.271", "O 2.260 1.901 -1.280", "H 2.208 2.316 -0.385", "H -1.057 1.660 4.059", "H 0.820 -0.295 3.922", "H -2.459 -0.152 -1.498", "H 1.711 -3.353 2.215", "H 0.790 1.450 -2.164", "H -1.558 -1.021 0.593", "H -2.186 -0.462 1.935", "H -0.133 -0.489 -2.707", "H 2.369 2.626 2.025", "H -2.073 3.405 -2.940", "H 1.106 -1.268 2.705", "H 0.732 -2.781 1.153", "H 1.098 -1.074 -0.082", "H 1.825 0.317 -0.448", "H 3.132 2.118 -1.643", "H -1.794 -3.737 -2.681"], "saddle 1": ["O 1.141 2.235 1.333", "Zr -0.210 0.592 2.143", "O -1.628 1.971 2.255", "O 0.503 0.699 3.975", "O -0.816 0.511 -0.202", "Si -0.619 1.455 -1.563", "O -1.952 1.819 -2.458", "O 0.852 1.343 -2.310", "O -0.360 2.891 -0.716", "O -1.288 -1.148 2.291", "O -0.835 -4.608 -0.535", "P -0.241 -3.111 -0.517", "O -1.442 -2.179 -0.025", "O 0.890 -3.033 0.474", "O 0.028 -2.769 -1.953", "O 2.851 0.920 -0.365", "O 1.469 -0.652 1.351", "O -0.959 -0.453 -2.704", "H 1.963 1.935 0.879", "H -2.069 2.519 1.591", "H 1.229 0.224 4.405", "H -2.341 2.687 -2.268", "H 2.301 1.069 -1.166", "H -0.085 3.659 -1.238", "H -1.410 -1.897 0.963", "H -1.132 -1.768 3.019", "H -0.939 -5.002 0.348", "H 0.627 2.698 0.614", "H 0.928 0.658 -2.992", "H 3.776 0.919 -0.653", "H -1.097 -0.420 -0.361", "H 1.258 -1.584 1.019", "H 2.076 -0.235 0.692", "H -1.896 -0.608 -2.897", "H -0.573 -1.340 -2.431"], "intermediate 1": ["O 1.120 2.288 1.347", "Zr -0.088 0.812 2.117", "O -1.704 1.937 2.310", "O 0.507 0.747 3.999", "O -0.820 0.494 -0.127", "Si -0.622 1.231 -1.636", "O -1.842 2.150 -2.295", "O 0.957 1.311 -2.197", "O -0.182 2.840 -0.726", "O -1.192 -1.138 2.404", "O -0.758 -4.532 -0.553", "P -0.329 -2.990 -0.467", "O -1.478 -2.135 0.038", "O 0.921 -2.966 0.362", "O -0.046 -2.587 -1.976", "O 2.987 0.872 -0.322", "O 1.499 -0.593 1.371", "O -1.030 -0.239 -2.478", "H 2.022 2.078 1.045", "H -2.419 2.198 1.715", "H 1.252 0.320 4.442", "H -2.472 1.663 -2.846", "H 2.350 1.066 -1.048", "H -0.954 3.369 -0.465", "H -1.359 -1.651 1.549", "H -0.818 -1.762 3.046", "H -1.556 -4.697 -1.084", "H 0.406 2.718 0.123", "H 1.173 0.582 -2.799", "H 3.801 0.571 -0.751", "H -1.145 -0.445 -0.188", "H 1.276 -1.503 1.012", "H 2.131 -0.177 0.727", "H -1.173 -0.160 -3.433", "H -0.413 -1.671 -2.214"], "saddle 2": ["O 1.086 2.267 1.206", "Zr -0.112 0.760 2.070", "O -1.684 1.929 2.301", "O 0.563 0.738 3.917", "O -0.852 0.469 -0.136", "Si -0.613 1.217 -1.654", "O -1.894 1.969 -2.414", "O 0.984 1.243 -2.176", "O -0.197 2.784 -0.763", "O -1.211 -1.168 2.356", "O -0.738 -4.563 -0.614", "P -0.322 -3.017 -0.513", "O -1.480 -2.179 0.002", "O 0.924 -2.993 0.325", "O -0.034 -2.600 -2.014", "O 2.991 0.872 -0.315", "O 1.495 -0.631 1.334", "O -0.934 -0.255 -2.546", "H 1.989 2.031 0.917", "H -2.394 2.237 1.722", "H 1.282 0.294 4.386", "H -2.046 2.908 -2.243", "H 2.365 1.027 -1.063", "H -0.959 3.275 -0.416", "H -1.370 -1.690 1.500", "H -0.861 -1.788 3.015", "H -1.534 -4.730 -1.146", "H 0.488 2.610 0.182", "H 1.170 0.544 -2.821", "H 3.853 0.673 -0.709", "H -1.158 -0.472 -0.225", "H 1.276 -1.542 0.967", "H 2.143 -0.215 0.708", "H -1.837 -0.333 -2.886", "H -0.380 -1.668 -2.252"], "intermediate 2": ["O 1.121 2.242 1.281", "Zr -0.168 0.684 2.118", "O -1.657 1.948 2.342", "O 0.525 0.656 3.947", "O -0.835 0.486 -0.105", "Si -0.625 1.256 -1.629", "O -1.943 1.959 -2.399", "O 0.950 1.236 -2.252", "O -0.253 2.752 -0.748", "O -1.304 -1.192 2.338", "O -0.753 -4.564 -0.649", "P -0.337 -3.021 -0.505", "O -1.505 -2.195 0.008", "O 0.891 -3.021 0.361", "O -0.020 -2.562 -1.985", "O 2.873 0.897 -0.314", "O 1.464 -0.672 1.369", "O -0.972 -0.254 -2.496", "H 1.981 1.936 0.907", "H -2.284 2.375 1.742", "H 1.242 0.220 4.429", "H -2.138 2.857 -2.096", "H 2.286 1.035 -1.099", "H 0.100 3.458 -1.307", "H -1.436 -1.714 1.467", "H -1.034 -1.820 3.027", "H -1.541 -4.717 -1.199", "H 0.608 2.594 0.450", "H 1.083 0.541 -2.914", "H 3.785 0.872 -0.640", "H -1.150 -0.445 -0.220", "H 1.244 -1.585 1.005", "H 2.093 -0.254 0.728", "H -1.900 -0.357 -2.748", "H -0.390 -1.629 -2.214"], "saddle 3": ["O 0.057 2.679 -1.963", "Zr -0.981 2.296 -0.053", "O -1.886 1.474 1.820", "O -0.134 3.752 0.996", "O 0.480 0.789 0.093", "Si 2.245 -0.228 -0.929", "O 2.033 1.057 -1.980", "O 1.211 -1.498 -1.085", "O 2.945 0.135 0.524", "O -2.558 3.298 -0.738", "O -0.812 -0.856 2.145", "P -1.329 -2.035 1.360", "O -2.807 -2.307 1.914", "O -1.340 -1.852 -0.142", "O -0.563 -3.367 1.740", "O 1.611 -3.788 0.351", "O -2.112 0.520 -0.945", "O 3.548 -1.009 -1.647", "H -3.281 -3.027 1.464", "H -1.794 2.012 2.622", "H 0.586 3.734 1.642", "H 2.608 1.033 -2.761", "H 1.601 -2.989 -0.230", "H 2.399 0.706 1.085", "H -0.453 2.688 -2.789", "H -3.269 3.137 -1.372", "H -1.544 0.544 2.040", "H 0.850 2.061 -2.083", "H 0.270 -1.447 -0.794", "H 2.411 -3.700 0.892", "H 0.237 0.173 0.813", "H -1.853 -0.411 -0.664", "H -3.078 0.547 -1.012", "H 4.408 -0.581 -1.536", "H 0.293 -3.539 1.224"], "the products' complex": ["O -0.245 -3.692 1.188", "Zr 0.337 -2.024 0.379", "O 2.400 -2.960 0.198", "O -0.185 -2.358 -1.537", "O 1.564 -0.299 -0.376", "Si -1.251 0.999 -2.690", "O -2.414 1.401 -1.622", "O -1.555 1.801 -4.092", "O 0.231 1.353 -2.060", "O -1.235 -0.555 -3.154", "O -2.733 0.254 2.611", "P -1.386 0.573 1.787", "O -0.234 0.771 2.755", "O -1.120 -0.705 0.924", "O -1.738 1.755 0.919", "O 1.259 -1.357 2.375", "O 0.245 3.236 -0.155", "O 2.000 1.679 1.361", "H -0.206 -4.518 1.684", "H 2.478 -3.926 0.130", "H -0.338 -3.242 -1.903", "H -2.182 1.491 -0.655", "H -1.813 2.733 -4.031", "H 0.284 2.138 -1.449", "H -0.839 -1.238 -2.541", "H 1.105 0.219 -1.090", "H 2.209 -1.165 2.411", "H -0.523 2.821 0.320", "H 3.046 -2.578 -0.419", "H 0.778 -0.531 2.684", "H -2.636 -0.468 3.255", "H 0.015 4.165 -0.300", "H 1.816 0.398 0.302", "H 1.600 2.396 0.824", "H 1.266 1.434 1.970"]}, "notes_on_the_results": {"doubts": ["For saddle 3: Psi4's energy in water changes by 0.17 eV on another tiling of its cavity."]}, "run_times": ["search by a learned potential (OrbMol-v2) plus a model of solvation (35 atoms): 937 s on 32 vCPUs (AMD EPYC).", "convergence of saddles, with the descents to their ends, by B3LYP-D4 in C-PCM water, in PySCF, 7 runs (35 atoms): 805 to 1,877 s each on 16 vCPUs (AMD EPYC).", "relaxation of the lowest candidates by B3LYP-D4 in C-PCM water, in PySCF, 4 runs (35 atoms): 876 to 977 s each on 16 vCPUs (AMD EPYC).", "search by a learned potential (OrbMol-v2) plus a model of solvation, 5 runs (15 to 35 atoms): 178 to 2,324 s each on 16 vCPUs (AMD EPYC, Intel Xeon).", "vibrations by B3LYP-D4 in C-PCM water, in PySCF, 16 runs (35 atoms): 953 to 1,389 s each on 32 vCPUs (AMD EPYC, Intel Xeon).", "def2-TZVPD single points in PySCF, in four functionals in SMD water, and in ωB97M-V also in C-PCM and a vacuum, 9 runs (35 atoms): 787 to 1,453 s each on 16 vCPUs (AMD EPYC, Intel Xeon).", "relaxation of the lowest candidates by B3LYP-D4 in C-PCM water, in PySCF, 3 runs (15 to 20 atoms): 146 to 377 s each on 8 vCPUs (AMD EPYC, Intel Xeon).", "vibrations by B3LYP-D4 in C-PCM water, in PySCF, 3 runs (15 to 20 atoms): 196 to 352 s each on 16 vCPUs (AMD EPYC, Intel Xeon).", "def2-TZVPD single points in PySCF, in four functionals in SMD water, and in ωB97M-V also in C-PCM and a vacuum, 6 runs (3 to 20 atoms): 18 to 464 s each on 4 vCPUs (AMD EPYC, Intel Xeon).", "search by a learned potential (OrbMol-v2) plus a model of solvation, 3 runs (3 to 9 atoms): 10 to 228 s each on 4 vCPUs (AMD EPYC).", "relaxation of the lowest candidates by B3LYP-D4 in C-PCM water, in PySCF, 3 runs (3 to 9 atoms): 17 to 136 s each on 4 vCPUs (AMD EPYC).", "vibrations by B3LYP-D4 in C-PCM water, in PySCF, 3 runs (3 to 9 atoms): 7 to 128 s each on 4 vCPUs (AMD EPYC).", "ωB97M-V/def2-QZVPPD single point in SMD water, in PySCF, 7 runs (35 atoms): 457 to 1,299 s each on 32 vCPUs (AMD EPYC).", "ωB97M-V/def2-QZVPPD single point in SMD water, in PySCF, 2 runs (15 to 20 atoms): 186 to 187 s each on 8 vCPUs (AMD EPYC)."]}